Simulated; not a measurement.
{"formula": "Ti5BBi3", "space_group": "P6_3/mcm", "property": "relaxed structure and formation energy", "method": {"name": "r²SCAN", "program": "dft", "known_error": "On compounds other than oxides and halides in our tests, it missed measured formation enthalpies by 0.06 eV per atom and volumes by 1.6% on average. Its competing phases and elements may have used any of our builds. Put on one zero, their energies agreed within 0.13 meV per atom in nine of ten, but about one magnetic run in fifty ended in another state."}, "notes": ["A learned potential took the relaxation's first steps, and DFT finished it. No distortion of lower symmetry was looked for, except any that an order of spins or orbitals brings, so the crystal may be unstable against one.", "The hull is built from a list of measured and predicted phases of these elements, in the same method. Most of those were relaxed by a learned potential and then loosely by DFT, which in a few left the potential's cell as it was.", "In our tests the cohesive energies of 22 transition metals missed by 0.4 eV per atom on average, and a compound carries its elements' errors in proportion.", "Without spin–orbit coupling, which lowers free atoms of Tl, Pb, Bi and Po, the cohesive energy is too high.", "The states at the Fermi level are averaged over about 0.1 eV.", "A label such as Ti1 counts that element's sites, in the structure's order.", "The formation energy is relative to ω-Ti (lower in r²SCAN than its usual form), α-rhombohedral B and rhombohedral Bi.", "Our list of phases has no other structure of this formula, so none was compared."], "values": {"formation_energy_eV_per_atom": -0.335, "energy_above_hull_meV_per_atom": 65, "cohesive_energy_eV_per_atom": 4.39, "band_gap_eV": 0.0, "states_at_fermi_level_per_eV_per_atom": 0.36, "unenhanced_sommerfeld_coefficient_mJ_per_K2_per_mol_of_atoms": 0.85, "density_g_per_cm3": 8.92, "volume_Å3_per_atom": 18.15, "magnetic_order": "none", "formation_energy_with_spin_orbit_eV_per_atom": -0.298, "band_gap_with_spin_orbit_eV": 0.0, "states_at_fermi_level_with_spin_orbit_per_eV_per_atom": 0.37, "dimensions_of_bonding": 3, "is_polar": false, "nearest_neighbours_Å": {"Ti–B": 2.28, "Ti–Ti": 2.76, "Ti–Bi": 2.84}, "neighbours": {"Ti1": "2 Ti at 2.76 Å and 6 Bi at 2.89 Å", "Ti2": "2 B at 2.28 Å (75° apart), 5 Bi (2 at 2.84, 2 at 3.12 and 1 at 3.18 Å) and 6 Ti (2 at 3.14 and 4 at 3.30 Å)", "B": "6 Ti at 2.28 Å [BTi₆ octahedron]", "Bi": "9 Ti at 2.84 to 3.18 Å and 2 Bi at 3.25 Å"}, "lowest_mixture_of_other_formulas": [{"formula": "Ti4BBi2", "space_group": "I4/m", "share_of_atoms": 0.583, "formation_energy_eV_per_atom": -0.439, "structure_is_by_analogy": true}, {"formula": "Ti5Bi4", "space_group": "I4/m", "share_of_atoms": 0.375, "formation_energy_eV_per_atom": -0.259, "structure_is_from": "Alexandria"}, {"formula": "TiB2", "space_group": "P6/mmm", "share_of_atoms": 0.042, "formation_energy_eV_per_atom": -1.115, "structure_is_from": "the Materials Project"}], "energy_above_that_mixture_meV_per_atom": 65}, "structure": {"cell": {"a": 8.264, "c": 5.524}, "sites": [["Ti", "4d", "1/3", "2/3", 0], ["Ti", "6g", 0.2196, 0, 0.25], ["B", "2b", 0, 0, 0], ["Bi", "6g", 0.604, 0, 0.25]], "relaxed_in": "r²SCAN", "before_relaxation": {"source": "a calculated one from the Alexandria database", "space_group": "P6_3/mcm", "cell": {"a": 8.319, "c": 5.551}, "sites": [["Ti", "4d", "1/3", "2/3", 0], ["Ti", "6g", 0.2182, 0, 0.25], ["B", "2b", 0, 0, 0], ["Bi", "6g", 0.6041, 0, 0.25]]}}, "notes_on_the_results": {"notes": ["The values with spin–orbit coupling rest on a further run, with no atom moved. All the others leave it out. In our tests on four compounds of Pb, formation energies lay 0.12 eV per atom below measured enthalpies on average without the coupling, and 0.03 below with it. The coupling's change in the states at the Fermi level is only rough, above all near a band's edge, since its tetrahedra aren't corrected for the bands' curvature.", "No lower state came from starting with parallel spins."]}, "run_times": {"relaxation_and_ground_state": ["The learned potential PET-MAD, first guess at the structure, which DFT may not use (18 atoms): 23 s on 4 vCPUs (Intel Xeon).", "r²SCAN single point, 3 runs (18 atoms): from 17 s (175 k-points, light settings) to 42 s (36 k-points, spin-polarised) on 4 vCPUs (Intel Xeon), summing to 83 s.", "r²SCAN single point, 2 runs (18 atoms, 175 k-points, spin-polarised, light settings): 5 to 9 s each on 16 vCPUs.", "r²SCAN relaxation (18 atoms, 175 k-points, 6 steps): 13 s on 16 vCPUs (Intel Xeon).", "r²SCAN single point with band energies (18 atoms, 175 k-points, bands at 78 k-points): 16 s on 16 vCPUs (Intel Xeon).", "r²SCAN single point with density of states (18 atoms, 96 k-points, 768-point k-mesh for the density of states): 16 s on 16 vCPUs (Intel Xeon).", "r²SCAN+SOC single point with density of states (18 atoms, 96 k-points, 768-point k-mesh for the density of states): 3.4 min on 16 vCPUs (Intel Xeon).", "Together these used 78 vCPU-minutes."]}}